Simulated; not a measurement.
{"film": "amorphous Ga–Zn oxide (Ga:Zn = 2:1)", "defect": "one H in an oxygen vacancy", "method": "Plane-wave PAW DFT in VASP 6.6.1, with the potentials In_d, Ga_d_GW, Zn, O and H, at 450 eV, in a periodic amorphous cell of about 72 metal atoms, made self-consistent at the one k-point (¼, ¼, ¼). Each run begins with a rough one in PBEsol, which in a charged cell gives a BRMIX warning, as it starts from neutral atoms. Every run is a single point at a structure that r²SCAN relaxed in our DFT code, in a cell that a learned potential had quenched. A defect's structure is a minimum from a search about one site. It needn't be the lowest there, nor its charge the stable one. The cell has one defect for about 100 O, and a uniform background cancels any charge. Its O are matched to the perfect film's by the least movement, which also names any vacant site, and a distance from the defect is from the nearest of that site and its H. r²SCAN and LAK are meta-GGAs, and HSE06 is a screened hybrid. A shift is a core electron's binding energy, as XPS sees it, less its element's mean in the perfect cell. An initial-state shift has no hole, and is that of the depth of r²SCAN's 1s level, for the metals too. A shift with the hole comes from the cost in total energy of taking an electron from one atom's O 1s, In 3d, Ga 2p or Zn 2p shell and out of the cell, while the valence electrons relax, without spin, and the atoms and the other core electrons are held. That cost less the 1s level's depth is set against its mean over eight O, or two atoms of that metal, drawn at random from the perfect cell, and the difference is added to the initial-state shift. A defect's cell is aligned with the perfect one on the levels of the half of the atoms that lie furthest from the defect. The atoms described are any hydroxyl's O, the nearest metal to any H on metal and, where electrons are trapped, the nearby metal or pair of metals whose spheres gain most s electrons in r²SCAN. Beside an H, those must also match the metals that hold the electrons in our DFT code. If that leaves no O or no metal, the most changed one is added, which is that within 4 Å whose 1s level the defect moves most, up or down. In, Ga and Zn count as bonded to O within 2.65, 2.35 and 2.5 Å, and to H within 2.45, 2.2 and 2.25, and H to O within 1.3.", "film's_making": "The film is modelled by 8 cubic, periodic and stoichiometric cells of 168 atoms, with no surface and no hydrogen of their own. A learned potential cooled each from a melt, at 10 K/ps from 1,900 to 700 K, at no pressure. r²SCAN relaxed the cells to zero pressure, though a cube keeps a shear stress of about 1 GPa, and aged them: it put a vacancy (neutral, and +2) or a proton at each O, or a hydride beside each metal atom, relaxed, undid that and relaxed again, and kept any form that was over 0.04 eV lower with no O–O or metal–metal bond. A wider search can still find lower ones. A sputtered or ALD film isn't made so, and its structure may differ.", "known_errors": "An initial-state shift can have the wrong sign beside a defect: in our first 450 or so defects, r²SCAN's hole added 0.4 to 1.0 eV at a hydroxyl, and took 0.3 to 1.0 eV from a metal with trapped electrons, 0.2 ± 0.1 from a hydride's metal and 0.1 ± 0.2 from an O beside a vacancy. Beside a charged defect that was alone, with no free carriers, the shifts would be roughly 0.2 eV higher for each positive charge and lower for each negative one, which can be 100% of them, and that isn't added. The few drawn atoms leave the zero of the shifts with a hole unsure by about 0.04 eV, or 8% of a shift of 0.5 eV. In five defects' cells, a cutoff of 600 eV or four k-points moved r²SCAN's shifts by at most 0.01 eV, or 2% of their mean size. Between gases, such shifts were within about 5% of those of PySCF with all electrons, though each metal had only two or three gases. No larger cell was tried, and no second code has repeated a film.", "lab_check": "Against hydroxyls' measured O 1s shifts in eight crystalline hydroxides and oxyhydroxides, r²SCAN's were 14% (0.16 eV) off on average, mostly too small, which passes our bar of 25%. LAK's and HSE06's were 12% off. In amorphous InGaZnO₄, ZnGa₂O₄ and ZnAl₂O₄, seven separations of O 1s from a metal's line, less the same in that metal's own oxide, were 92% (0.23 eV) off in r²SCAN, which misses that bar, though the sources themselves scatter by 0.1 to 0.3 eV. The shifts of metal–metal bonds in GaSe and InSe had the right sign and were 33% too small, but are too few for a test. No shift at a vacancy or a hydride was checked.", "series": "XPS shifts: single H atoms in oxygen vacancies in amorphous Ga–Zn oxide (Ga:Zn = 2:1)", "cell": {"name": "cell 2, site 149", "atoms_with_no_defect": "Ga48 Zn24 O96", "side_Å": 12.77, "film's_density_g/cm³": 5.08}, "charge": "+1", "hydrogen_is": "H on metal", "metals_about_the_vacant_site_in_the_perfect_film": "Ga3", "atoms_within_4_Å_of_the_defect_or_described_below,_by_their_numbers_in_this_cell,_xyz_in_Å": "the vacant site: 0.39 0.00 -0.15; H 167: 0.00 0.00 0.00; Ga 15: -0.75 -1.30 0.57; Ga 45: 2.18 -1.04 1.07; Ga 7: -0.65 2.28 0.43; O 102: 0.67 -1.54 1.98; O 95: 2.25 -1.82 -0.61; O 90: 0.33 2.54 -1.12; O 108: -2.50 -1.13 -0.22; O 142: 2.72 0.69 1.19; O 85: -2.32 1.54 0.22; Ga 25: 2.36 -0.93 -2.15; O 144: -0.46 -2.94 -0.23; O 140: 0.24 2.24 2.00; O 113: -1.87 -0.99 2.24; O 115: 0.80 -1.55 -2.89; Ga 33: -3.05 0.05 1.10; Zn 49: 0.85 -3.02 -1.51; Ga 40: 2.02 2.40 -1.86; O 73: 2.82 0.79 -2.42; Zn 64: -0.29 -0.50 3.53; Zn 62: -2.90 -0.80 -1.99", "about_this_form": ["The film doesn't go back once this defect is undone, so its changes include a lasting rearrangement."], "atoms": [{"line": "O 1s of atom 144", "is": "the most changed O within 4 Å", "neighbours_(and_how_many_O_each_metal_has)": "Ga at 1.83 Å (5 O), Zn at 1.83 Å (4 O), Ga at 1.85 Å (4 O)", "from_the_defect_Å": 2.98, "in_the_perfect_film": "Ga at 1.85 Å (5 O), Ga at 1.86 Å (5 O), Zn at 1.87 Å (4 O)", "moved_from_there_Å": 0.16, "initial-state_shift_in_r²SCAN_eV": -0.81, "of_which_the_change_from_the_perfect_film_eV": -0.41, "shift_with_the_hole_eV": {"r²SCAN": -0.65, "LAK": -0.68, "HSE06": -0.69}}, {"line": "Ga 2p of atom 15", "is": "the nearest metal to an H on metal", "neighbours": "O at 1.85, 1.93, 2.02 and 2.03 Å; H at 1.61 Å; nearest metal Ga at 2.72 Å", "from_the_defect_Å": 1.61, "in_the_perfect_film": "O at 1.85, 1.90, 1.94, 1.96 and 1.99 Å; nearest metal Ga at 2.75 Å", "moved_from_there_Å": 0.17, "initial-state_shift_in_r²SCAN_eV": -0.78, "of_which_the_change_from_the_perfect_film_eV": -0.35, "shift_with_the_hole_eV": {"r²SCAN": -0.98, "LAK": -0.97, "HSE06": -1.06}}], "other_atoms_within_4_Å": {"columns": "the atom (and its neighbours), its distance from the defect in Å, its initial-state shift in r²SCAN, and the change in that from the perfect film, in eV", "rows": ["Ga 45 (4 O) 2.40 -0.72 -0.37", "Ga 7 (4 O) 2.41 -0.18 0.13", "O 102 (Ga2Zn2) 2.60 -0.74 -0.33", "O 95 (Ga2Zn) 2.64 -0.31 -0.27", "O 90 (Ga2Zn) 2.73 0.37 0.13", "O 108 (Ga2Zn) 2.75 -1.27 -0.32", "O 142 (Ga2) 2.78 -0.65 -0.40", "O 85 (Ga2Zn) 2.79 -0.69 -0.21", "Ga 25 (4 O) 2.96 -0.10 -0.10", "O 140 (Ga2Zn) 3.02 -0.55 0.00", "O 113 (Ga2Zn2) 3.08 -0.19 -0.28", "O 115 (Ga2Zn) 3.17 -0.07 -0.38", "Ga 33 (5 O) 3.25 -0.54 -0.38", "Zn 49 (4 O) 3.34 0.13 -0.34", "Ga 40 (4 O) 3.37 0.15 0.17", "O 73 (Ga2Zn2, was Ga2Zn) 3.42 0.54 0.33", "Zn 64 (5 O) 3.58 -0.49 -0.30", "Zn 62 (4 O) 3.61 -0.13 0.08"]}, "initial-state_shifts_in_r²SCAN_of_the_cell's_95_O": {"mean_change_from_the_perfect_film_of_the_11_within_4_Å_eV": -0.19, "greatest_eV": {"here": 1.1, "at_the_same_sites_in_the_perfect_film": 0.93}, "number_over_+0.8_eV": {"here": 2, "at_the_same_sites_in_the_perfect_film": 3}}, "rough_addition_to_the_shifts_beside_the_defect_if_it_were_alone,_with_no_background_or_free_carriers,_as_a_point_charge_in_the_film's_calculated_static_permittivity_eV": 0.25, "mean_seconds_for_one_hole_on_16_vCPUs,_with_the_last_two_starting_from_r²SCAN's_orbitals": {"the start in PBEsol": 230, "r²SCAN": 286, "LAK": 320, "HSE06": 2599}, "run_times": ["r²SCAN ground state, with core levels and field gradients, in VASP, 2 runs (168 atoms): 451 to 618 s each on 16 vCPUs (AMD EPYC, Intel Xeon).", "single points with a core hole in r²SCAN, then LAK, then HSE06, in VASP, 2 runs (168 atoms): 2,563 to 4,309 s each on 16 vCPUs (AMD EPYC).", "LAK ground state, with core levels and field gradients, in VASP (168 atoms): 695 s on 16 vCPUs (AMD EPYC).", "HSE06 ground state, with core levels and field gradients, in VASP (168 atoms): 3,508 s on 16 vCPUs (AMD EPYC)."]}